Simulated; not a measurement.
{"material": "amorphous Hf₅₂Si₂₆La₂₂ oxide", "nominal_atomic_percent": {"Hf": 17.99, "La": 7.61, "O": 65.4, "Si": 9.0}, "how_its_cells_were_made": "The learned potential PET-MAD-S 1.6 cooled 6 melts of about 100 atoms (starting temperature 4300 to 4500 K) at 94 to 98 K/ps, with its pressure corrected to DFT's, to 45% of their starting temperature, and then to 300 K in a few ps. VASP, in r²SCAN+rVV10 without spin, then relaxed each glass's atoms and volume at 0 K. Springs kept the hot anions from pairing. So fast a quench leaves more disorder than a real glass has, and the composition may really crystallise or unmix.", "cell": "Number 3 of 6. One cell's values scatter about the glass's.", "atoms_in_the_cell": {"Hf": 18, "La": 8, "O": 66, "Si": 9}, "structure": {"method": "A learned potential's quench, last relaxed in r²SCAN+rVV10 by our DFT code.", "cubic_cell_side_angstrom": 11.066, "positions_angstrom": {"Hf": [[1.31, 10.88, 4.25], [5.45, 10.44, 7.85], [3.45, 8.79, 2.56], [7.08, 3.17, 3.56], [2.37, 10.14, 7.37], [10.31, 5.92, 8.5], [0.75, 7.94, 5.81], [10.89, 2.51, 6.33], [2.34, 5.24, 1.83], [9.29, 2.77, 9.74], [7.29, 5.37, 9.68], [3.08, 2.39, 6.6], [6.97, 9.78, 0.53], [1.63, 3.9, 9.77], [9.42, 8.02, 0.67], [4.92, 0.3, 4.63], [5.9, 8.31, 5.3], [0.66, 0.95, 9.46]], "La": [[3.68, 5.94, 7.88], [1.54, 8.12, 10.07], [6.44, 3.09, 7.11], [8.8, 10.82, 4.14], [8.63, 8.7, 8.29], [3.54, 0.74, 0.59], [6.75, 6.46, 2.16], [10.06, 3.28, 2.09]], "O": [[5.69, 4.87, 3.68], [5.57, 8.26, 0.84], [0.92, 9.97, 5.97], [7.7, 4.27, 5.41], [4.51, 10.67, 2.81], [6.14, 0.49, 0.4], [7.12, 0.55, 8.08], [1.22, 5.78, 8.94], [2.77, 3.7, 8.01], [8.13, 9.32, 2.03], [4.7, 1.27, 7.0], [6.54, 10.17, 4.75], [2.29, 1.99, 10.12], [2.88, 0.92, 4.87], [9.67, 6.12, 4.91], [0.89, 4.73, 3.2], [2.23, 8.14, 7.32], [4.84, 6.49, 5.71], [0.99, 10.08, 8.84], [10.14, 3.56, 4.72], [1.6, 3.4, 5.47], [1.01, 0.0, 0.14], [1.04, 4.63, 0.52], [8.61, 9.52, 10.54], [4.38, 3.96, 5.9], [10.53, 7.57, 7.28], [9.63, 0.76, 8.88], [7.87, 6.88, 0.07], [10.96, 1.04, 5.02], [5.79, 5.21, 8.38], [2.08, 8.8, 4.07], [3.48, 9.46, 0.29], [3.72, 10.54, 8.81], [5.99, 2.45, 2.05], [2.74, 7.13, 1.55], [5.84, 9.42, 9.75], [4.33, 9.87, 6.13], [10.81, 10.99, 2.67], [10.36, 7.45, 10.01], [9.48, 4.75, 10.0], [9.28, 7.01, 2.46], [3.77, 3.89, 1.48], [6.44, 8.75, 7.22], [7.61, 7.6, 4.44], [3.91, 7.51, 9.69], [6.09, 1.89, 4.81], [8.55, 1.85, 3.23], [5.24, 2.68, 10.7], [8.9, 2.02, 6.77], [0.09, 2.91, 8.56], [3.14, 5.13, 3.99], [8.99, 10.42, 6.64], [8.04, 2.37, 0.29], [0.24, 8.82, 1.11], [7.51, 3.43, 9.05], [4.95, 7.96, 3.52], [3.48, 4.75, 10.21], [10.18, 8.58, 4.49], [8.17, 4.46, 2.46], [1.39, 6.03, 5.63], [10.72, 2.23, 11.01], [1.57, 1.2, 7.37], [2.1, 10.55, 2.26], [5.9, 5.11, 0.25], [8.29, 6.46, 8.32], [9.95, 4.55, 6.96]], "Si": [[1.63, 4.81, 4.64], [4.62, 4.14, 0.11], [4.6, 5.15, 4.81], [4.65, 8.6, 10.57], [6.5, 2.07, 0.59], [8.66, 0.62, 7.55], [9.26, 4.68, 5.48], [9.19, 7.39, 4.04], [0.64, 10.34, 1.5]]}}, "density": {"method": "The volume that VASP's r²SCAN+rVV10 gave after the learned potential's quench.", "known_error": "It was 4% from the measured density (root mean square) in 45 oxide glasses and dense films.", "g_per_cm3": 6.9}, "thermal_conductivity": {"method": "Calculated by the harmonic theory of Allen and Feldman, in r²SCAN+rVV10 without spin, by our plane-wave PAW DFT code. That relaxed the cell's atoms again at its volume, to 0.003 eV/Å, and found its force constants by perturbation theory, at 500 eV and Γ. They were interpolated to 4×4×4 wavevectors, with the long-ranged forces of the Born charges. A mode's diffusivity sums its couplings to the others by the heat flux, and we gave that sum's delta function a Gaussian's standard deviation of 1.1 meV, which is four spacings of the lower half of the modes. The modes have Bose–Einstein statistics, and the structure is frozen at every temperature. Anharmonicity, the long free paths of sound waves, any electrons' heat and a film's interfaces are left out.", "known_error": "It usually reads low, and it failed its check on films. For about 55 bulk oxide glasses at room temperature, it gave a median 0.8 of the measured value, and 0.65 to 1.1 for eight in ten. About a quarter of those were measured as diffusivities, which we multiplied by our own heat capacities. For 19 oxide and nitride films the median was 0.8 too, but that range was 0.5 to 1.6, and it predicted the changes between one laboratory's films no better than assuming none. In–Zn and In–Ga–Zn oxides read 0.45 to 0.75, and no oxide of Hf or Zr could be checked. Other temperatures are nearly unchecked, and the cold values can be much lower still, as Si₃N₄'s was at 100 K.", "cautions": ["Some of these results are doubtful; see the notes after them."], "at_300_k_w_per_m_k": 0.659, "along_x_y_and_z_at_300_k_w_per_m_k": [0.696, 0.657, 0.625], "by_temperature_w_per_m_k": {"100 K": 0.351, "150 K": 0.469, "200 K": 0.554, "250 K": 0.615, "300 K": 0.659, "400 K": 0.715, "500 K": 0.746, "600 K": 0.766}, "notes_on_the_results": {"cautions": ["In this cell, some interpolated modes away from Γ are imaginary, and are left out."]}}, "dielectric_response": {"method": "Perturbation theory in r²SCAN+rVV10 by our DFT code, on a shifted 2×2×2 mesh, with the ions' part from the harmonic modes at Γ. One soft mode can dominate that part in a cell.", "known_error": "These weren't themselves checked against measurements. In 356 oxide cells both constants were a median 2% above those of a method in VASP, whose static constant erred by about 25% against measured oxides. That one was 1.6 to 1.8 times too high for five of nine films with much La or Zr, and only 0.4 to 0.6 of the four highest measured constants, those of Nb₂O₅, SrTa₂O₆, LaLuO₃ and a bismuth borate.", "electronic_dielectric_constant": 3.76, "static_dielectric_constant": 18.4, "mean_born_charges_e": {"Hf": 4.79, "La": 4.26, "O": -2.29, "Si": 3.43}}, "run_times": ["r²SCAN+rVV10 relaxation, perturbation theory with a field and Allen–Feldman sums in our DFT code (101 atoms): 783 s on 16 vCPUs (AMD EPYC)."]}